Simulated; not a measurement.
{"formula": "LaNiAgGa2", "space_group": "P4/nmm", "property": "Bader charges", "method": {"name": "r²SCAN, with Bader's analysis of the density", "program": "our DFT code", "known_error": "In our tests on over 100 crystals, our DFT code's and VASP's mean charges of an element differed by 0.01 e in the median, and by about 0.3 e at most, in perchlorates, where our DFT code's match a calculation with all the electrons."}, "notes": ["Sites are numbered by element in the order of the structure's list, and are given only where an element's atoms differ by 0.05 e or more.", "A Bader charge is not an oxidation state: in a salt it's usually smaller, and in an alloy it also counts how the atoms share the space.", "Our own script averages the atoms' charges, and gives any maximum of the density on a bond between two like atoms of a non-metal or metalloid to those atoms.", "Electrons between the atoms, as in an electride, count as an atom's unless the density has a maximum there."], "structure": {"origin_choice": 2, "cell": {"a": 4.272, "c": 10.467}, "sites": [["La", "2c", 0.25, 0.25, 0.2694], ["Ni", "2c", 0.25, 0.25, 0.6175], ["Ag", "2a", 0.75, 0.25, 0], ["Ga", "2b", 0.75, 0.25, 0.5], ["Ga", "2c", 0.25, 0.25, 0.8432]], "relaxed_in": "r²SCAN", "starting_structure": "a calculated one from the Open Quantum Materials Database"}, "values": {"mean_charges_e": {"La": 1.52, "Ni": -0.74, "Ag": -0.46, "Ga": -0.16}, "charges_of_unlike_sites_e": {"Ga1": -0.13, "Ga2": -0.19}, "mean_basin_volumes_Å3": {"La": 22.0, "Ni": 16.8, "Ag": 21.4, "Ga": 17.7}}, "ground_state": {"method": "r²SCAN", "program": "our DFT code", "energy_above_hull_meV_per_atom": 23, "magnetic_order": "none"}, "run_times": {"this_property": ["Our DFT code, r²SCAN single point with Bader charges (10 atoms, 486 k-points): 33 s on 4 vCPUs (AMD EPYC)."]}}